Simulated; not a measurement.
{"material": "amorphous SiO₂/largely crystalline HfO₂ with an oxide layer of 50% Hg and 50% Mo", "family": "dipole layers between amorphous silica and largely crystalline hafnia", "design": {"dopant": "Mo", "codopant": "Hg", "share": 50}, "added_cations_1e14_per_cm2": {"Hg": 3.63, "Mo": 3.63}, "method": "Learned potentials made this structure. NEP89 quenched the two films, and PET-MAD relaxed them, and then, with every mass set to 25 u, melted the middle of the stack at 5000 K, held it at 3200 K for 4.5 ps, cooled it to 1400 K in 9 ps and then to 100 K, and relaxed it. r²SCAN at 500 eV (PAW, Γ point, dipole correction) then relaxed it for up to 12 steps, towards 0.12 eV/Å. Atoms tagged 0 stayed where the potentials put them, and those tagged 2 moved as one body. The undoped stacks' and crystalline oxides' values were calculated beforehand in the DFT code, with the same PAW files. A threshold shift is the vacuum step of a blank, which is the same stack with a layer of HfO₂, less this stack's.", "check_against_measurements": "This method missed its check: for six elements, differences between mean shifts were 0.32 V off, where 0.25 was allowed and predicting no change gives 0.44. That supports a large change's direction, and not its size. The other quantities are unchecked. No measured shift was compared for Hg. No measured shift was compared for Mo.", "limits": "There is no silicon channel, gate metal or fixed charge, and the layer was put at the interface by hand. The potentials have no explicit long-range electrostatics. PET-MAD's energies favour large dipoles more than r²SCAN's do, so it probably exaggerates differences between layers. The slab's free faces can set its gap. The melt's height is fixed by an assumed volume for each oxide, which the added thickness mostly repeats.", "note": "This is one small glass. Its step scatters from glass to glass by 0.6 to 1.2 V, depending on the layer, so only the mean of many is a prediction. A state's shares are as the DFT code divides it among the atoms, and another division would give other shares.", "zero_of_the_shifts": "The blank only adds HfO₂ to HfO₂, which should shift nothing, yet its vacuum step lies 0.26 ± 0.05 V from that of the stack with no layer, for an unknown cause. So the zero of these shifts is unsure by about that much, and those from the blank were mostly more negative than the measured ones.", "threshold_shift_of_all_cells_V": {"mean": -0.669, "standard_error": 0.073, "cells": 98, "mean_from_the_stack_with_no_layer": -0.416}, "r2SCAN": {"vacuum_step_hafnia_less_silica_eV": -1.231, "slab_gap_eV": 1.796, "highest_filled_state_shares": {"Si": 0.02, "O": 0.88, "Hf": 0.02, "Hg": 0.09, "Mo": 0.01}, "lowest_empty_state_shares": {"Si": 0.0, "O": 0.35, "Hf": 0.03, "Hg": 0.29, "Mo": 0.33}, "threshold_shift_V": 0.269, "largest_force_left_eV_per_angstrom": 0.37, "dopants": {"Hg": {"effective_coordination_number": 2.24, "oxygen_bond_angstrom": 2.021, "share_of_its_oxygens_on_Si": 0.56, "share_of_its_oxygens_on_Hf": 0.22}, "Mo": {"effective_coordination_number": 4.08, "oxygen_bond_angstrom": 1.802, "share_of_its_oxygens_on_Si": 0.11, "share_of_its_oxygens_on_Hf": 0.61}}, "Si_O_Si_bridges": 44, "oxygens_on_one_Si": 8, "O_O_bonds": 0}, "structure_from_the_learned_potentials": {"cell_angstrom": [10.5, 10.5, 30.0], "elements": "Si O Si O O Si Si O Si O O O O Si O Si O O O O Si O Si O O Si Si Si O O O O Si O O Si O O O Si O O O Si O Si O O O O O O O Si Si O O O O O O O Si Si Si O Si O O Si O O Hf Hf Hf Hf Hf O O O Hf Hf O Hf Hf O O O O O O Hf O O O O O O Hf Hf O Hf O O O O O O Hf O O O Hf O Hf O Hf Hf O O O O O Hf O Hf O O O O O Hf Hf O Hf Hf O O O O O O O O Hg O O O O Hg Mo O O Hg O O O Mo O Mo O Mo O O O O O Hg", "tags": "111100101001000000000101111000010101001010100010101100110001111111110011222122222111221121121212111112121112121222121121221212121221122121112122111111111111111111111111", "positions_angstrom": [[7.956, 5.212, 8.8], [3.955, 1.858, 9.824], [3.083, 3.015, 13.702], [4.031, 4.353, 13.598], [0.617, 8.298, 5.797], [5.634, 7.336, 8.478], [3.835, 5.181, 12.183], [6.863, 6.361, 8.928], [10.015, 9.186, 13.357], [8.092, 10.269, 7.874], [0.619, 5.64, 5.933], [5.039, 7.926, 9.847], [3.835, 1.949, 5.307], [0.667, 4.243, 6.763], [4.625, 6.351, 7.652], [8.202, 0.136, 6.279], [4.425, 3.103, 7.549], [7.179, 9.641, 5.467], [0.771, 4.534, 8.362], [8.822, 2.155, 8.508], [4.677, 1.736, 8.387], [8.435, 4.589, 10.247], [8.435, 2.931, 7.141], [0.138, 0.672, 10.212], [7.703, 4.308, 12.812], [0.133, 7.865, 10.805], [4.431, 2.489, 11.238], [1.352, 7.004, 6.393], [7.817, 1.752, 6.156], [5.42, 7.312, 5.306], [9.778, 3.491, 6.441], [9.454, 0.005, 12.546], [3.579, 0.453, 5.95], [9.363, 2.511, 11.661], [2.006, 3.444, 6.33], [5.217, 7.992, 11.475], [9.753, 10.49, 5.799], [1.272, 7.04, 8.027], [1.423, 8.862, 10.434], [5.799, 8.831, 5.872], [4.43, 9.288, 12.011], [2.869, 7.014, 5.845], [5.867, 1.974, 11.724], [7.788, 0.97, 8.922], [6.238, 1.427, 8.711], [0.658, 9.84, 6.295], [6.753, 8.066, 11.98], [2.009, 0.063, 5.74], [9.246, 6.018, 8.208], [0.725, 9.852, 7.904], [8.041, 0.574, 10.447], [8.919, 8.702, 14.419], [3.978, 0.544, 7.528], [3.627, 3.347, 6.153], [1.094, 4.962, 13.207], [9.666, 8.694, 9.758], [5.976, 8.555, 7.465], [4.214, 4.76, 5.554], [7.401, 4.099, 7.664], [2.23, 5.488, 12.147], [1.195, 5.928, 14.537], [3.305, 2.099, 12.376], [8.904, 4.059, 11.765], [0.264, 6.005, 8.77], [9.398, 0.96, 11.256], [4.35, 4.134, 11.049], [0.401, 9.762, 9.462], [10.194, 4.852, 12.423], [4.566, 9.791, 5.389], [4.319, 6.324, 6.049], [1.538, 3.482, 13.742], [0.335, 6.346, 10.33], [6.801, 4.411, 23.163], [9.388, 2.658, 24.261], [4.138, 9.66, 24.254], [2.566, 4.419, 19.351], [9.39, 9.657, 24.259], [8.242, 0.911, 24.687], [5.392, 6.159, 22.678], [2.67, 6.16, 22.874], [1.554, 4.411, 23.165], [5.063, 6.166, 20.571], [10.116, 6.104, 16.785], [10.462, 2.588, 20.555], [9.388, 6.156, 24.26], [5.432, 4.413, 24.637], [9.267, 7.927, 20.772], [3.683, 9.621, 19.029], [0.182, 7.913, 24.627], [3.976, 7.92, 20.834], [7.592, 8.034, 17.143], [1.555, 7.911, 23.157], [8.079, 0.864, 17.078], [8.24, 4.411, 24.689], [10.066, 10.132, 16.231], [0.181, 4.406, 24.635], [2.099, 7.513, 17.057], [1.309, 0.903, 21.024], [2.508, 7.922, 19.318], [2.577, 0.925, 19.358], [4.036, 0.945, 20.787], [6.804, 7.906, 23.159], [2.111, 4.651, 17.137], [2.667, 2.663, 22.877], [6.522, 0.93, 21.014], [1.733, 1.02, 17.217], [1.245, 9.673, 19.133], [0.143, 2.653, 22.679], [5.2, 2.713, 20.537], [7.922, 6.157, 22.867], [6.52, 7.859, 20.909], [5.389, 2.669, 22.678], [6.805, 0.911, 23.159], [2.667, 9.661, 22.866], [10.38, 9.646, 20.566], [5.431, 0.912, 24.626], [7.976, 9.571, 15.964], [5.094, 9.666, 20.529], [8.241, 7.903, 24.687], [9.173, 4.186, 20.318], [7.917, 2.662, 22.872], [2.991, 7.914, 24.684], [6.501, 9.749, 19.081], [4.138, 2.662, 24.264], [1.279, 7.873, 21.016], [1.552, 0.91, 23.16], [9.216, 0.918, 20.867], [2.991, 0.909, 24.685], [1.152, 6.154, 19.094], [0.14, 9.662, 22.673], [5.432, 7.911, 24.63], [7.79, 8.04, 19.237], [7.806, 0.86, 19.346], [2.991, 4.414, 24.694], [4.14, 6.161, 24.263], [10.338, 6.145, 20.548], [5.39, 9.656, 22.671], [3.686, 6.182, 19.047], [3.842, 2.756, 19.019], [3.977, 4.424, 20.881], [0.147, 6.156, 22.68], [1.201, 4.431, 21.042], [0.181, 0.906, 24.633], [7.914, 9.658, 22.877], [2.668, 9.335, 12.92], [6.867, 2.767, 19.216], [0.975, 9.522, 13.931], [6.491, 10.151, 14.885], [6.372, 5.954, 18.932], [7.336, 6.333, 12.878], [9.968, 1.238, 16.965], [10.106, 2.422, 15.78], [9.619, 1.942, 18.669], [6.176, 0.715, 13.253], [7.967, 4.294, 17.488], [10.155, 7.899, 12.32], [8.793, 6.207, 19.143], [3.26, 0.773, 16.204], [6.514, 4.492, 21.002], [7.648, 4.627, 19.133], [3.356, 9.771, 15.419], [1.302, 6.067, 16.444], [9.002, 9.663, 19.01], [4.606, 6.579, 12.102], [1.406, 2.7, 19.21], [3.505, 2.17, 14.995], [4.559, 0.856, 17.284], [8.011, 6.162, 15.668]]}, "structure_after_r2SCAN": {"cell_angstrom": [10.5, 10.5, 30.0], "elements": "Si O Si O O Si Si O Si O O O O Si O Si O O O O Si O Si O O Si Si Si O O O O Si O O Si O O O Si O O O Si O Si O O O O O O O Si Si O O O O O O O Si Si Si O Si O O Si O O Hf Hf Hf Hf Hf O O O Hf Hf O Hf Hf O O O O O O Hf O O O O O O Hf Hf O Hf O O O O O O Hf O O O Hf O Hf O Hf Hf O O O O O Hf O Hf O O O O O Hf Hf O Hf Hf O O O O O O O O Hg O O O O Hg Mo O O Hg O O O Mo O Mo O Mo O O O O O Hg", "tags": "111100101001000000000101111000010101001010100010101100110001111111110011222122222111221121121212111112121112121222121121221212121221122121112122111111111111111111111111", "positions_angstrom": [[7.955, 5.215, 8.765], [3.897, 1.91, 9.792], [3.006, 3.112, 13.671], [3.935, 4.464, 13.544], [0.617, 8.298, 5.797], [5.634, 7.336, 8.478], [3.695, 5.311, 12.145], [6.863, 6.361, 8.928], [9.966, 9.157, 13.395], [8.092, 10.269, 7.874], [0.619, 5.64, 5.933], [4.986, 7.942, 9.817], [3.835, 1.949, 5.307], [0.667, 4.243, 6.763], [4.625, 6.351, 7.652], [8.202, 0.136, 6.279], [4.425, 3.103, 7.549], [7.179, 9.641, 5.467], [0.771, 4.534, 8.362], [8.822, 2.155, 8.508], [4.677, 1.736, 8.387], [8.414, 4.558, 10.195], [8.435, 2.931, 7.141], [0.101, 0.686, 10.212], [7.619, 4.407, 12.724], [0.081, 7.881, 10.799], [4.326, 2.656, 11.158], [1.352, 7.004, 6.393], [7.817, 1.752, 6.156], [5.42, 7.312, 5.306], [9.778, 3.491, 6.441], [9.462, -0.008, 12.566], [3.579, 0.453, 5.95], [9.263, 2.486, 11.702], [2.006, 3.444, 6.33], [5.094, 8.097, 11.436], [9.753, 10.49, 5.799], [1.272, 7.04, 8.027], [1.379, 8.869, 10.444], [5.799, 8.831, 5.872], [4.322, 9.411, 11.941], [2.869, 7.014, 5.845], [5.824, 2.285, 11.587], [7.788, 0.97, 8.922], [6.238, 1.427, 8.711], [0.658, 9.84, 6.295], [6.636, 8.158, 11.942], [2.009, 0.063, 5.74], [9.241, 6.021, 8.177], [0.725, 9.852, 7.904], [8.014, 0.558, 10.454], [8.881, 8.698, 14.478], [3.978, 0.544, 7.528], [3.627, 3.347, 6.153], [0.964, 5.027, 13.152], [9.625, 8.722, 9.753], [5.976, 8.555, 7.465], [4.214, 4.76, 5.554], [7.401, 4.099, 7.664], [2.098, 5.613, 12.139], [0.941, 6.046, 14.444], [3.265, 2.213, 12.341], [8.831, 4.042, 11.714], [0.255, 6.007, 8.757], [9.368, 0.939, 11.273], [4.157, 4.29, 10.966], [0.376, 9.774, 9.46], [10.1, 4.851, 12.348], [4.566, 9.791, 5.389], [4.319, 6.324, 6.049], [1.459, 3.581, 13.719], [0.268, 6.366, 10.313], [6.003, 4.594, 22.965], [8.59, 2.841, 24.064], [3.34, 9.843, 24.056], [1.823, 4.58, 19.149], [8.593, 9.84, 24.061], [7.444, 1.094, 24.489], [4.594, 6.342, 22.48], [1.872, 6.343, 22.676], [0.756, 4.594, 22.968], [4.271, 6.387, 20.383], [9.538, 6.076, 16.421], [9.68, 2.75, 20.356], [8.59, 6.339, 24.063], [4.634, 4.596, 24.44], [8.48, 8.084, 20.609], [2.961, 9.863, 18.752], [-0.616, 8.096, 24.43], [3.19, 8.149, 20.59], [7.044, 8.258, 16.926], [0.757, 8.094, 22.96], [7.69, 1.033, 16.901], [7.442, 4.594, 24.492], [9.716, 10.705, 15.931], [-0.617, 4.589, 24.437], [1.412, 7.729, 16.89], [0.5, 1.121, 20.828], [1.759, 8.135, 19.073], [1.817, 1.096, 19.206], [3.246, 1.105, 20.644], [6.006, 8.089, 22.961], [1.587, 4.804, 16.983], [1.87, 2.846, 22.68], [5.729, 1.098, 20.764], [1.483, 1.212, 17.06], [0.473, 9.91, 18.923], [-0.655, 2.836, 22.482], [4.414, 2.84, 20.359], [7.124, 6.34, 22.67], [5.734, 8.05, 20.767], [4.591, 2.852, 22.48], [6.007, 1.094, 22.962], [1.869, 9.844, 22.668], [9.598, 9.828, 20.376], [4.633, 1.095, 24.428], [7.776, 9.782, 15.793], [4.359, 9.862, 20.325], [7.444, 8.086, 24.489], [8.357, 4.394, 20.233], [7.119, 2.845, 22.675], [2.193, 8.097, 24.487], [5.786, 9.837, 18.894], [3.34, 2.845, 24.066], [0.494, 8.046, 20.763], [0.754, 1.093, 22.962], [8.416, 1.075, 20.641], [2.193, 1.092, 24.487], [0.41, 6.32, 18.83], [-0.658, 9.845, 22.476], [4.634, 8.094, 24.433], [7.042, 8.178, 19.138], [7.068, 1.01, 19.051], [2.193, 4.597, 24.497], [3.342, 6.344, 24.066], [9.624, 6.336, 20.331], [4.592, 9.839, 22.473], [2.927, 6.365, 18.863], [3.06, 2.886, 18.851], [3.227, 4.6, 20.664], [-0.651, 6.339, 22.483], [0.426, 4.584, 20.795], [-0.616, 1.089, 24.436], [7.116, 9.841, 22.679], [2.598, 9.396, 12.932], [6.113, 2.97, 19.081], [0.929, 9.44, 13.993], [6.431, 10.278, 14.554], [5.688, 6.238, 18.823], [7.248, 6.34, 12.424], [9.67, 1.631, 16.981], [9.722, 2.933, 15.945], [8.738, 2.248, 18.549], [6.099, 0.945, 13.025], [7.072, 4.446, 17.364], [10.082, 7.905, 12.311], [8.096, 6.344, 18.907], [3.173, 0.933, 16.267], [5.747, 4.695, 20.775], [6.863, 4.774, 19.101], [3.338, 9.934, 15.498], [0.75, 6.202, 16.303], [8.275, 9.794, 18.806], [4.459, 6.713, 12.098], [0.564, 2.841, 18.88], [3.375, 2.26, 14.975], [4.535, 1.141, 17.259], [7.275, 6.31, 16.308]]}, "run_times": ["melt and quench of 2 cells with the learned potential PET-MAD, 64 runs (168 atoms): 3,523 to 6,731 s each on 4 vCPUs (AMD EPYC, Intel Xeon).", "r²SCAN relaxation, 121 runs (168 atoms): 166 to 1,417 s each on 16 vCPUs (AMD EPYC, Intel Xeon).", "HSE06 single point, 3 runs (168 atoms): 482 to 1,076 s each on 16 vCPUs (AMD EPYC, Intel Xeon)."]}